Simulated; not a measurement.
{"formula": "YSc5Ag4", "space_group": "P4/mmm", "property": "optical response and colour of a metal", "method": {"name": "r²SCAN", "program": "dft", "known_error": "In our tests on 21 metals, its reflectance near 633 nm missed the measured one by 4 percentage points in the median, but by 19 to 28 in copper, TiN and AuAl₂, and in an earlier test by 38 in VN."}, "notes": ["The spectrum is that of independent particles, without local fields or spin–orbit coupling. The free electrons' damping isn't calculated, but taken as 0.1 eV. The transitions between bands are smeared by 0.1 eV, and their lifetimes, which would smooth peaks and dips, are left out.", "A reflectance is a flat surface's at normal incidence, and the colour is that of its mirror reflection in daylight. They and ε are means over polarisations. The film is free-standing and has that mean ε, and the sunlight is AM1.5G. The sphere is far smaller than the wavelength, and a value for a range is a mean over photon energy.", "r²SCAN puts the filled d bands of Ag too high, so any transitions from them begin too low, in a true metal by some tenths of an eV. These are the figures of the magnetic order that is given, and can change much with that order. The plasma energy and colour can be far off if the moments are false.", "The lowest plasmon is taken as the first energy at which ε₁ rises through zero with an ε₂ under 2, or under 5 if that zero is sharp. The strongest peak of energy loss can lie far higher. Over 8 eV ε₁ often grazes zero, so the plasmon can be many eV wide, and another zero could have counted. Its energy hasn't been tested against measurement.", "The remaining notes are on the crystal's structure and ground state.", "r²SCAN can give a metal moments that are too large, or that the real one lacks, and can choose the wrong order."], "caution": "The crystal's structure or ground state is in some doubt; see the notes after the results.", "structure": {"cell": {"a": 3.417, "c": 18.563}, "sites": [["Y", "1a", 0, 0, 0], ["Sc", "1d", 0.5, 0.5, 0.5], ["Sc", "2h", 0.5, 0.5, 0.1296], ["Sc", "2h", 0.5, 0.5, 0.3149], ["Ag", "2g", 0, 0, 0.2221], ["Ag", "2g", 0, 0, 0.4083]], "relaxed_in": "r²SCAN", "starting_structure": "a calculated one from the Alexandria database"}, "values": {"unscreened_plasma_energy_of_free_electrons_eV": 3.51, "least_unscreened_plasma_energy_over_polarisations_eV": 1.45, "polarisation_of_plasmon_and_onset": "across c", "lowest_plasmon_eV": 11.35, "interband_onset_eV": null, "reflectance_percent": {"450 nm": 42, "550 nm": 45, "633 nm": 51, "650 nm": 51}, "permittivity_at_633_nm": {"ε1": -3.2, "ε2": 10}, "interband_ε2": {"0.5 eV": 82, "0.75 eV": 45, "1 eV": 17, "1.25 eV": 16, "1.5 eV": 13, "2 eV": 10, "3 eV": 8.2, "5 eV": 5.6}, "plasmonic_quality_−ε1/ε2_at_633_nm": 0.31, "colour_CIELAB": {"L*": 73, "a*": 4, "b*": 4, "C*": 6}, "sunlight_absorbed_by_an_opaque_piece_percent": 42, "daylight_through_a_10_nm_film_percent": 42, "width_of_hyperbolic_range_eV": 0.0, "absorption_of_a_small_sphere_in_water_um2_per_um3": {"400 to 700 nm": 27, "700 to 1350 nm": 8.7}, "mean_interband_ε2_from_800_to_2500_nm": 29}, "ground_state": {"method": "r²SCAN", "program": "dft", "energy_above_hull_meV_per_atom": 45, "magnetic_order": "antiferromagnetic"}, "notes_on_the_results": {"notes": ["The free electrons' plasma energy is 3.51 eV (4.2 across c and 1.4 along c). The plasmon is given for light polarised across c, where the crystal conducts best. That polarisation's ε₁ first rises through zero at 3.36 eV, but with an ε₂ of 6.7 that is too damped to count as a plasmon. The lowest zero that is sharp, or has little loss, is the plasmon at 11.35 eV.", "Up to 8 eV, the mean ε₂ of the transitions between bands has a local peak of 8.6 at 6.2 eV. For light polarised across c, the ε₂ of the transitions between bands is already over 1 at 0.3 eV, the lowest energy that is looked at, so no onset is given. A clear window, in which it stays under 1 just above the plasmon, is looked for only where the plasmon lies under 5 eV.", "At 633 nm, depending on the polarisation, it reflects 48% across c and 55% along c, a contrast of 7 points.", "Between 0.5 and 5 eV, a small sphere of it in water absorbs with its most prominent peak at 3.83 eV, where its cross-section for each volume is 62 μm² per μm³ and ε is −0.76 + 5.1i. The sphere's plasmon needs ε₁ near −3.5 and a small ε₂.", "From 2.58 eV to 2.89 eV, ε₁ is negative for one polarisation and positive for another, and that is the widest of several such stretches. But to count as hyperbolic it has to be larger in size than ε₂ in both, and no such range is 0.05 eV wide. Within that stretch it comes nearest at 2.76 eV, where ε is −0.96 + 9.3i across c and 0.36 + 8.4i along c.", "The remaining notes are on the crystal's structure and ground state.", "Against the structure on which the magnetic orders were first compared, the lowest one's relaxation strains the crystal by up to 1.2% and shifts atoms by up to 0.10 Å."]}, "run_times": {"this_property": ["r²SCAN single point with independent-particle optics (10 atoms, 400 k-points, 168 bands, k·p interpolation between the k-points, spin-polarised): 97 s on 16 vCPUs (AMD EPYC)."]}}